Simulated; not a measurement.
{"property": "core-level binding energies and their shifts (XPS)", "surface": "bare Si(100), with buckled dimers (p(2×2))", "species": "RuCp2 (bis(cyclopentadienyl)ruthenium), adsorbed whole. Its Ru is bonded to 1 Si of the surface; 1 of its C is bonded to 1 Si of the surface. Within the adsorbate 1 Ru–C bond opened.", "structure_from": "r²SCAN+rVV10 in our DFT code relaxed it, after a search with a learned potential. It's the lowest structure found in which the adsorbate stays whole, and its reactions, which may lead lower, weren't searched for. In that functional it lies at -2.21 eV from the clean slab and the free adsorbate.", "series": ["Core levels after adsorption of the compounds MCp2 on bare Si(100), with buckled dimers (p(2×2)), changing the central atom M", "Core levels after adsorption of RuCp2 on the bare (100) faces of group IV, changing the crystal", "Core levels after adsorption of RuCp2 on Si(100), changing how the surface is ended"], "slab": "The slab was cut from the bulk crystal, with 7 atomic layers and an H-capped back. The lowest 2 layers and their H are held. Here its cell has 56 Si, 26 H, Ru and 10 C in all, on 1.18 nm², which makes 0.85 of the added species per nm². The p(2×2) buckling stands in for the real face's closely related c(4×2).", "definition": "A binding energy is the energy that takes one electron out of that atom's core shell, with the other electrons relaxed and the nuclei held, as in the main line of an X-ray photoelectron spectrum (XPS). It counts from the clean face's vacuum level, with the substrate's own lines held where they are on the clean face, as spectra are aligned in practice. A measured spectrum counts from the sample's Fermi level, and so lies several eV lower, so it's the distances between the lines here, the substrate's included, that compare with one. A shift is this line less the other, so that a positive one is a higher binding energy. Its initial-state part is the change in the depth of the shell's Kohn–Sham level without a hole, and its final-state part is the rest, which is negative where the hole is better screened. Satellites, multiplets and vibrations are left out.", "method": "Plane-wave PAW DFT in VASP 6.6.1, in r²SCAN, HSE06 and PBEsol, all on that one structure, with a cutoff of 450 eV, real-space projectors, Gaussian smearing of 0.05 eV, a shifted 2×2 mesh, and the Coulomb kernel cut off across the vacuum. The PAW files are Si_GW, H, Ru and C. Each energy is the difference of two self-consistent total energies, with and without the hole (ΔSCF). The hole is spherical and has no spin, and the rest of the core is frozen. The runs have no spin. The electron leaves the slab. Our own classical correction turns the thin slab, with a hole in every cell, into a thick solid with one hole. It treats the hole as a charge in a layered dielectric (after Komsa and Pasquarello, Phys. Rev. Lett. 110, 095505, 2013), whose permittivity is the slab's own answer to a field in r²SCAN. With a hole the bands' fillings are held, with few or no empty bands, so VASP's warnings of too few bands and of their order are expected. The energy is minimised until a step gains under 3 meV, or for at most 16 steps (twice, if those still gain over 30), in PBEsol from the ground state's orbitals, and then in each other functional from the last one's. That aims at the state which grows out of the ground state, though where the hole pulls an empty level down, electrons can drift into it. HSE06 took one point of that mesh, plus r²SCAN's change from there to the whole mesh. Charges are Bader's, from critic2, and count the hole's own. They're only a rough guide to a shift, since a hole makes its atom's basin swell, and the border between two atoms of one element moves easily. So a species' gain of Bader electrons overstates what the hole draws from the slab, most of all where its atom is bonded to the surface. A bond here is a distance within about 0.4 Å of the sum of two covalent radii.", "scale": "The calculation gives only differences, so each functional is made to match one measured line of each element, which no shift depends on: Ru 3d5/2 at 280 eV from the Fermi level in ruthenium (as given by the X-Ray Data Booklet), with HSE06 made to match r²SCAN on RuCp2 gas instead; C 1s at 290.84 eV in CH4 gas (as given by Wang and Chong, 2025); Si 2p3/2 at 107.1 eV in SiH4 gas (our estimate from the 107.3 eV that Ozaki et al., 2016 give for Si 2p, which we take for the doublet's centre). ", "known_errors": "Our lab check was on bare and ended faces of Si, Ge, diamond and SiC, small organic molecules on Si and Ge, and bare III–V faces. r²SCAN missed 31 measured shifts between two lines of one element in one sample by 0.12 eV on average, or 25% of their mean size (HSE06 by 0.12 eV and PBEsol by 0.14 eV), and by 0.6 at most, and had the right sign in 24 of the 25 of 0.2 eV or more. It missed 6 distances between lines of unlike elements by 0.17 eV on average, or 0.06% (HSE06 by 0.16 eV and PBEsol by 0.24 eV), and by 0.3 at most. In a change of those from one species or surface to another it missed by 0.23 eV, or 25% of the changes' mean size. That met our own marks. It had no case like this one, with such a species on this sort of substrate, so these values' errors may be larger. A transition metal's own line in a compound is less sure: r²SCAN missed 6 measured shifts of Ti, Cr, Fe and Co between gases by 0.45 eV on average, or 18% (HSE06 by 0.30 eV). The scale of Ru is set in a metallic crystal, and carries over to other materials less well. On such scales r²SCAN's binding energies of gases were off from measurements by -0.1 to +0.1 eV for Sn, -1.2 to -0.3 eV for Ti, -1.1 to -0.3 eV for Cr, +0.3 to +0.4 eV for Fe and +0.2 to +0.9 eV for Co (at most 0.3%), and no other element was tested. A distance between such a line and another element's has that error too, and shifts between like compounds should be surer. On the molecules by which we chose the PAW files, r²SCAN's shifts differed on average from those of all-electron PySCF, whose whole core relaxes, by 0.34 eV for Ru (5%; 3 molecules; 0.07 eV in the final-state part alone), 0.05 eV for C (1%; 10 molecules; 0.03 eV in the final-state part alone) and 0.18 eV for Si (7%; 6 molecules; 0.11 eV in the final-state part alone). In tests on a few insulators and semiconductors, a line moved by 0.03 eV on average and 0.16 at most with the holes twice as far apart, at the same coverage (21 holes, in PBEsol); by 0.03 eV on average and 0.10 at most with a thicker slab (9 holes, in PBEsol); by 0.01 eV on average and 0.08 at most with a finer k-mesh (15 holes, in PBEsol); by 0.03 eV on average and 0.13 at most with a cutoff of 600 eV and exact projectors (9 holes, in r²SCAN). No shift of a surface species from a free molecule was checked against measurements, and such a one also has the error of the face's vacuum level. The lines are for this coverage, and include the field of the species in the other cells. In three PBEsol tests outside metals, a quarter of the coverage moved a line by 0.14 to 0.37 eV, or 14 to 27% of the species' change to the vacuum level. A line also depends on its structure: bonds 0.02 Å shorter moved one molecule's Hf 4f by 0.22 eV.", "doubts_on_the_structure": ["It counts as whole, but has 1 Ru–C bond stretched by over 18%, and so has gone part of the way to a reaction."], "substrate": {"about": "Its own lines are of a hole on one atom near the clean slab's middle, which is only 4 Å under its outermost atoms, moved by their initial-state shifts to the mean of that element's atoms there.", "binding_energy_eV": {"Si 2p3/2": {"r²SCAN": 104.24, "HSE06": 104.29, "PBEsol": 104.34}}, "standard_deviation_of_those_atoms'_levels_in_r²SCAN_eV": {"Si": 0.17}, "electronic_permittivity_in_the_slab's_middle_in_r²SCAN": 12.7, "change_of_the_vacuum_level_from_the_clean_face's_in_r²SCAN_eV": -1.27}, "lines": [{"line": "Ru 3d5/2", "atom": "Ru1", "which_is": "Ru in RuCp2, bonded to 9 C, and to Si of the surface", "atoms_like_it_with_itself": 1, "bond_lengths_ang": {"C": "2.13 to 2.26", "surface Si": [2.4]}, "height_over_the_clean_face's_outermost_heavy_atom_ang": 2.2, "binding_energy_eV": {"r²SCAN": 285.81, "HSE06": 285.76, "PBEsol": 285.62}, "shifts": [{"from": "free RuCp2's Ru bonded to 10 C", "eV": {"r²SCAN": 0.04, "HSE06": 0.0, "PBEsol": -0.09}, "initial-state_part_in_r²SCAN_eV": 1.94, "final-state_part_in_r²SCAN_eV": -1.9}], "in_r²SCAN": {"bader_charge_without_and_with_the_hole_e": [0.36, 0.06], "species'_gain_of_bader_electrons_with_the_hole": 0.43, "correction_for_the_hole's_images_already_included_eV": 2.84}}, {"line": "C 1s", "atom": "C2", "which_is": "C in RuCp2, bonded to H and 2 C, and to Si of the surface", "atoms_like_it_with_itself": 1, "bond_lengths_ang": {"H": [1.1], "C": [1.53, 1.53], "surface Si": [1.91]}, "height_over_the_clean_face's_outermost_heavy_atom_ang": 1.6, "binding_energy_eV": {"r²SCAN": 289.2, "HSE06": 289.24, "PBEsol": 289.28}, "shifts": [{"from": "free RuCp2's C bonded to H, 2 C and Ru", "eV": {"r²SCAN": -0.88, "HSE06": -0.93, "PBEsol": -0.94}, "initial-state_part_in_r²SCAN_eV": 0.84, "final-state_part_in_r²SCAN_eV": -1.72}], "in_r²SCAN": {"bader_charge_without_and_with_the_hole_e": [-0.59, -1.29], "species'_gain_of_bader_electrons_with_the_hole": 0.34, "correction_for_the_hole's_images_already_included_eV": 2.77}}, {"line": "C 1s", "atom": "C3", "which_is": "C in RuCp2, bonded to H, 2 C and Ru", "atoms_like_it_with_itself": 9, "bond_lengths_ang": {"H": [1.08], "C": [1.42, 1.43], "Ru": [2.23]}, "height_over_the_clean_face's_outermost_heavy_atom_ang": 2.1, "binding_energy_eV": {"r²SCAN": 290.03, "HSE06": 290.1, "PBEsol": 290.05}, "shifts": [{"from": "free RuCp2's C bonded to H, 2 C and Ru", "eV": {"r²SCAN": -0.05, "HSE06": -0.07, "PBEsol": -0.17}, "initial-state_part_in_r²SCAN_eV": 1.54, "final-state_part_in_r²SCAN_eV": -1.59}], "in_r²SCAN": {"bader_charge_without_and_with_the_hole_e": [-0.12, -1.23], "species'_gain_of_bader_electrons_with_the_hole": 0.27, "range_of_the_like_atoms'_initial-state_shifts_from_this_one_eV": [-0.36, 0.23], "correction_for_the_hole's_images_already_included_eV": 2.88}}, {"line": "Si 2p3/2", "atom": "Si4", "which_is": "surface Si bonded to 3 Si, and to C of the species", "atoms_like_it_with_itself": 1, "bond_lengths_ang": {"Si": [2.35, 2.36, 2.36], "species C": [1.91]}, "height_over_the_clean_face's_outermost_heavy_atom_ang": -0.3, "binding_energy_eV": {"r²SCAN": 104.07, "HSE06": 104.12, "PBEsol": 104.18}, "shifts": [{"from": "the substrate's own line", "eV": {"r²SCAN": -0.17, "HSE06": -0.17, "PBEsol": -0.16}, "initial-state_part_in_r²SCAN_eV": -0.34, "final-state_part_in_r²SCAN_eV": 0.17}], "in_r²SCAN": {"bader_charge_without_and_with_the_hole_e": [0.79, -0.74], "correction_for_the_hole's_images_already_included_eV": 2.54}}, {"line": "Si 2p3/2", "atom": "Si5", "which_is": "surface Si bonded to 3 Si, and to Ru of the species", "atoms_like_it_with_itself": 1, "bond_lengths_ang": {"Si": [2.35, 2.37, 2.37], "species Ru": [2.4]}, "height_over_the_clean_face's_outermost_heavy_atom_ang": -0.2, "binding_energy_eV": {"r²SCAN": 104.1, "HSE06": 104.19, "PBEsol": 104.25}, "shifts": [{"from": "the substrate's own line", "eV": {"r²SCAN": -0.14, "HSE06": -0.11, "PBEsol": -0.09}, "initial-state_part_in_r²SCAN_eV": -0.16, "final-state_part_in_r²SCAN_eV": 0.02}], "in_r²SCAN": {"bader_charge_without_and_with_the_hole_e": [0.44, -1.02], "correction_for_the_hole's_images_already_included_eV": 2.58}}], "agreement_of_the_functionals": {"shifts_whose_sign_they_agree_on": 2, "shifts_whose_sign_they_disagree_on": 0, "other_shifts_within_0.1_eV_of_zero_in_one_or_more": 3, "their_mean_span": "0.07 eV, or 29% of the shifts' mean size"}, "clean_face's_top_atoms'_binding_energies_in_r²SCAN_eV": ["Si bonded to 3 Si, 0.0 Å deep: 103.74", "Si bonded to 4 Si, 1.5 Å deep: 104.27", "Si bonded to 3 Si, 0.7 Å deep: 104.46"], "structure": {"about": "In Å, with z along the outward normal. The atoms with lines are numbered, and the rest of the species and the slab's nearest atoms follow.", "cell_ang": [[10.872, 0.0, 0.0], [0.0, 10.872, 0.0], [0.0, 0.0, 24.0]], "atoms": ["Ru1 0.00 0.00 0.00", "C2 -2.00 1.98 -0.54", "C3 0.51 -2.17 -0.07", "Si4 -2.01 1.99 -2.44", "Si5 -0.34 0.32 -2.35", "C -0.59 2.18 0.04", "C -0.56 1.57 1.33", "C -1.57 0.56 1.34", "C -2.18 0.58 0.05", "H 0.06 3.00 -0.23", "H 0.12 1.82 2.14", "H -1.80 -0.11 2.15", "H -3.00 -0.07 -0.21", "H -2.72 2.70 -0.11", "C 2.16 -0.52 -0.14", "C 1.40 -1.44 -0.93", "C 0.74 -1.69 1.26", "C 1.75 -0.69 1.21", "H 2.94 0.14 -0.50", "H 1.53 -1.62 -1.98", "H -0.16 -2.96 -0.36", "H 0.23 -2.04 2.14", "H 2.14 -0.14 2.05", "Si -1.05 3.81 -3.60", "Si -3.83 1.03 -3.60", "Si -1.19 -1.47 -3.66", "Si 1.45 1.16 -3.66", "Si 0.64 4.80 -2.23", "Si -4.82 -0.66 -2.23", "Si 3.62 7.23 -2.91", "Si 1.57 6.44 -3.67", "Si 4.41 9.28 -3.66", "Si 2.22 3.23 -2.91", "Si -3.25 -2.24 -2.91", "Si 0.19 -2.95 -4.92", "Si -2.53 -0.19 -5.15", "Si 0.16 2.51 -5.15", "Si 2.92 -0.22 -4.91"]}, "run_times": ["the ground state of a slab in VASP, in PBEsol and then r²SCAN, with its answer to a field (93 atoms): 637 s on 16 vCPUs (AMD EPYC).", "the ground state of a slab in VASP, in PBEsol and then r²SCAN and then HSE06 (93 atoms): 621 s on 16 vCPUs (AMD EPYC).", "a core hole of a slab in VASP, in PBEsol and then r²SCAN, 5 runs (93 atoms): 220 to 499 s each on 16 vCPUs (AMD EPYC, Intel Xeon).", "a core hole of a slab in VASP, in PBEsol and then r²SCAN and then HSE06, 5 runs (93 atoms): 423 to 699 s each on 16 vCPUs (AMD EPYC, Intel Xeon)."]}